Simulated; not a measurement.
{"formula": "MnS2", "space_group": "C2/m", "property": "one free layer's structure and bands, and the energy to peel it off the crystal", "method": {"name": "r²SCAN+rVV10, with HSE06 for the gap that is marked so", "program": "dft", "known_error": "Layers with moments or a Hubbard U are all but untested against measurement, and in our tests of r²SCAN+rVV10 on others its exfoliation energies lay within the wide scatter of measurements for three crystals and 35% under the one measurement for a fourth, the gaps of 11 monolayers were on average a fifth narrower than tunnelling spectra give on a substrate (which itself narrows them), and the ionisation energies of three dichalcogenides were within 0.15 eV of the usual values on a substrate, so that with the narrow gaps their affinities came out 0.4 to 0.6 eV too large, while wide-gap BN's ionisation energy was 1.5 eV too small. Those tests were all without HSE06."}, "notes": ["The gap is called direct or indirect in the zone of the layer's magnetic cell.", "The layer's values leave out spin–orbit coupling.", "The free layer keeps the order of spins that it has within the crystal, and no other was tried.", "The crystal's spins or orbitals distort it. The bulk structure given here averages that out, but the layer keeps it, and its strain and contacts are counted from the distorted crystal.", "The shortest contact between the crystal's layers is S–S.", "The layer was relaxed with about 14 Å of vacuum between its images, keeping its symmetry, and wasn't tested for distortions or unstable vibrations. Its cell is converged to about 0.3% by its stress, with any steps made between relaxations in fixed cells.", "The space group and the ground state are the bulk crystal's, as are the sizes of the errors in the later notes, though their warnings about the method hold for the layer too.", "The remaining notes are on the crystal's structure and ground state.", "A non-collinear magnetic order, of which none was calculated, may be lower.", "Without a U, the gap in r²SCAN+rVV10 of a compound with moments on an open d shell can be several times too narrow.", "r²SCAN+rVV10 can choose the wrong magnetic order, or give one to a crystal that really has none."], "caution": "Some of these results are doubtful; see the notes after them.", "structure": {"free_layer": {"layer_group_in_its_standard_setting": "p2_1/m11", "cell": {"a": 3.342, "b": 11.491, "gamma": 90.0}, "columns": ["element", "x", "y", "height_Å", "moment_within_its_sphere_μB"], "atoms": [["Mn", 0.25, 0.3728, -0.007, 2.93], ["Mn", 0.25, 0.8728, -0.007, -2.93], ["Mn", 0.75, 0.1272, 0.007, -2.93], ["Mn", 0.75, 0.6272, 0.007, 2.93], ["S", 0.75, 0.2922, -1.349, -0.02], ["S", 0.75, 0.7922, -1.349, 0.02], ["S", 0.25, 0.0423, -1.298, 0.12], ["S", 0.25, 0.5423, -1.298, -0.12], ["S", 0.75, 0.4577, 1.298, -0.12], ["S", 0.75, 0.9577, 1.298, 0.12], ["S", 0.25, 0.2078, 1.349, 0.02], ["S", 0.25, 0.7078, 1.349, -0.02]], "relaxed_in": "r²SCAN+rVV10"}, "bulk_crystal": {"cell": {"a": 5.745, "b": 3.342, "c": 6.083, "beta": 108.34}, "sites": [["Mn", "2a", 0, 0, 0], ["S", "4i", 0.2581, 0, 0.7709]], "relaxed_in": "r²SCAN+rVV10", "starting_structure": "a guess, made by putting other elements into another crystal's structure, and relaxing or resizing it with learned potentials"}}, "values": {"exfoliation_energy_meV_per_Å2": 19.1, "exfoliation_energy_meV_per_atom": 61, "exfoliation_energy_from_a_better_stacking_meV_per_Å2": 19.5, "layer_band_gap_eV": 0.62, "layer_gap_is_direct": true, "layer_valence_top_at": "Γ", "layer_conduction_bottom_at": "Γ", "layer_band_gap_hse06_eV": 0.97, "layer_ionisation_energy_eV": 5.95, "layer_electron_affinity_eV": 5.32, "layer_magnetic_order": "antiferromagnetic", "layer_thickness_between_outermost_nuclei_Å": 2.7, "layer_strain_when_freed_percent": 0.0, "layer_spacing_in_the_crystal_Å": 5.77, "shortest_contact_between_layers_Å": 3.63}, "ground_state": {"method": "r²SCAN+rVV10", "program": "dft", "energy_above_hull_meV_per_atom": 0, "magnetic_order": "antiferromagnetic"}, "notes_on_the_results": {"notes": ["By an estimate from runs of rigid layers, the crystal would gain 0.4 meV/Å² by sliding its layers to another stacking.", "Where the edges lie is less sure than the gap, since other valleys may come close.", "In HSE06, by the DFT code, at the same positions and without spin–orbit coupling, the layer's gap is 0.97 eV. The crystal's gap in HSE06 is 0.70 eV.", "The cell given is the layer's magnetic one, with 2 times the area of its chemical cell.", "The remaining notes are on the crystal's structure and ground state.", "The crystal's structure is within 0.1 Å of space group R-3m.", "In its magnetic order, a distortion shifts atoms by up to 0.02 Å, which is averaged out in the structure that is given."]}, "run_times": {"this_property": ["r²SCAN+rVV10 single point, 11 runs (12 atoms, spin-polarised): from 5 s to 21 s (both of those: 189 k-points) on 16 vCPUs, summing to 2.0 min.", "r²SCAN+rVV10 relaxation in a fixed cell, 3 runs (12 atoms, 27 k-points, spin-polarised, cell with vacuum): from 7 s to 22 s (both of those: 4 steps) on 16 vCPUs, summing to 41 s.", "r²SCAN+rVV10 single point with band energies, 2 runs (12 atoms, 27 k-points, spin-polarised, cell with vacuum): 15 s (bands at 81 k-points) and 32 s (bands at 46 k-points) on 16 vCPUs.", "HSE06 single point with band energies, 4 runs (12 atoms, spin-polarised): from 14 s (10 k-points, bands at 4 k-points, cell with vacuum) to 45 s (30 k-points, bands at 2 k-points) on 16 vCPUs, summing to 1.7 min.", "PBEsol+U single point, 12 runs (12 atoms, spin-polarised): from 6 s (18 k-points) to 13 s (6 k-points, cell with vacuum) on 4 vCPUs (Intel Xeon), summing to 2.1 min.", "PBEsol+U search for the lowest filling of the orbitals, 2 runs (12 atoms, spin-polarised, light settings): 17 s (18 k-points) and 27 s (6 k-points, cell with vacuum) on 4 vCPUs (Intel Xeon).", "Together these used 94 vCPU-minutes."]}}